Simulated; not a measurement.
{"formula": "LaNb2N3", "space_group": "Immm", "property": "plasma frequency and Fermi velocity", "method": {"name": "r²SCAN", "program": "The DFT code and BoltzTraP2 26.3.1", "known_error": "In our tests on 28 metals, its plasma frequencies missed the measured ones by 13% in the median and were mostly too high, most of all in the magnets Fe and FeSn, at 1.7 and 2.6 times the measured."}, "notes": ["BoltzTraP2 interpolated the bands from 408 irreducible k-points. The sums over the Fermi surface are at 300 K, without spin–orbit coupling. The plasma frequency is Drude's, unscreened. All electrons are taken to have one mean free path λ, which isn't calculated. Correlations that make electrons heavier are left out."], "structure": {"cell": {"a": 3.337, "b": 4.274, "c": 11.083}, "sites": [["La", "2a", 0, 0, 0], ["Nb", "4i", 0, 0, 0.312], ["N", "2c", 0.5, 0.5, 0], ["N", "4j", 0.5, 0, 0.1833]], "relaxed_in": "r²SCAN", "starting_structure": "a calculated one from the Alexandria database"}, "values": {"plasma_frequency_eV": 4.36, "rms_fermi_velocity_1e5_m_per_s": 4.92, "resistivity_times_mean_free_path_1e-16_ohm_m2": 13.9, "lowest_plasma_frequency_eV": 3.33, "highest_plasma_frequency_eV": 5.76, "resistivity_times_mean_free_path_along_best_axis_1e-16_ohm_m2": 8.47, "resistivity_times_mean_free_path_along_worst_axis_1e-16_ohm_m2": 20.5}, "ground_state": {"method": "r²SCAN", "program": "dft", "energy_above_hull_meV_per_atom": 23, "magnetic_order": "none"}, "notes_on_the_results": {"notes": ["The plasma frequency is 5.76 eV along b, 3.56 along c and 3.33 along a, with a root mean square of 4.36. On their own k-mesh, these sums have 0.40 states per eV and atom at the Fermi level.", "The resistivity times λ is 8.47 × 10⁻¹⁶ Ω m² along b, 20.2 along a and 20.5 along c, with a harmonic mean of 13.9."]}, "run_times": {"this_property": ["r²SCAN single point with band energies, 2 runs (6 atoms, 576 k-points): 13 s (bands at 192 k-points) and 21 s (bands at 320 k-points) on 4 vCPUs (AMD EPYC).", "r²SCAN single point with band energies (6 atoms, 576 k-points, bands at 408 k-points): 8 s on 16 vCPUs (AMD EPYC).", "BoltzTraP2, band interpolation and Boltzmann transport, 2 runs (6 atoms, 5 bands): 5 s (192 irreducible k-points) and 5 s (408 irreducible k-points) on 4 vCPUs (Intel Xeon).", "Together these used 5.1 vCPU-minutes."]}}